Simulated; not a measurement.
{"formula": "Rb3ThCl7", "space_group": "Cm", "property": "refractive index and optical absorption", "method": {"name": "r²SCAN+rVV10 by independent particles, moved to HSE06's gap, without excitons, local fields, phonons or spin–orbit coupling", "program": "dft", "known_error": "In our tests on 54 crystals with direct gaps over 1.2 eV, it missed the refractive index measured below the gap by 3% on average, while Abbe numbers were about a quarter too high, and absorption near the edge was often only half the measured."}, "notes": ["The onsets rest on HSE06's gap, which is too narrow in such halides, and leave out excitons, which lower a real edge and so take back part of that error. In our tests on five, that gap lay from 1.5 eV under the measured edge of absorption to 0.3 above it.", "Coordinates of k are in the reciprocal axes of the conventional cell.", "The remaining notes are on the crystal's structure and ground state.", "The gap of a halide in r²SCAN+rVV10 is typically 25 to 35% too narrow, by our tests.", "With spin–orbit coupling a gap in r²SCAN+rVV10 is usually too narrow, so it needn't be nearer the real one than the gap without."], "structure": {"cell": {"a": 11.016, "b": 10.025, "c": 8.445, "beta": 126.85}, "sites": [["Rb", "2a", 0, 0, 0], ["Rb", "4b", 0.0104, 0.2783, 0.5966], ["Th", "2a", 0.5585, 0, 0.1489], ["Cl", "2a", 0.3655, 0, 0.2493], ["Cl", "2a", 0.7038, 0, 0.9782], ["Cl", "2a", 0.8523, 0, 0.5187], ["Cl", "4b", 0.1225, 0.2461, 0.3108], ["Cl", "4b", 0.364, 0.1715, 0.8404]], "relaxed_in": "r²SCAN+rVV10", "starting_structure": "a calculated one from the Alexandria database"}, "values": {"refractive_index_at_long_wavelengths": 1.62, "electronic_permittivity": 2.63, "refractive_index_at_589_nm": 1.64, "refractive_index_at_589_nm_by_polarisation": {"at 9° from a": 1.63, "nearly perpendicular to the ab plane": 1.64, "along b": 1.65}, "birefringence_at_long_wavelengths": 0.015, "birefringence_at_589_nm": 0.017, "abbe_number": 45, "onset_of_direct_absorption_at_1_per_μm_eV": 5.88, "onset_above_band_gap_eV": 0.09, "onset_of_direct_absorption_at_10_per_μm_eV": 6.39, "direct_absorption_at_589_nm_per_μm": 0, "efficiency_of_an_ideal_solar_cell_0.5_μm_thick_by_direct_absorption_percent": 0.0}, "ground_state": {"method": "r²SCAN+rVV10", "program": "dft", "energy_above_hull_meV_per_atom": 50, "magnetic_order": "none"}, "notes_on_the_results": {"notes": ["Every transition is moved up by 1.38 eV, which makes the least direct gap 5.84 eV, as in HSE06. The band gap in HSE06 is 5.79 eV, and without phonons nothing is absorbed between the two.", "The transition across r²SCAN+rVV10's least direct gap, at the zone-boundary point k = (0, 1, 0), is weak: its Kane energy 2|p|²/m is 0.02 eV, as a mean over polarisations. The first transition at that point whose mean Kane energy is 1 eV or more lies 2.07 eV higher.", "Some polarisation reaches 1 per μm at 5.84 eV, and at 6.42 eV all of them do, a spread of 0.58 eV. The first polarisation lies along b and the last at 18° from a, 90° apart.", "Up to 13 eV, the mean ε₂, smoothed by 0.1 eV, has peaks of 1.5 at 6.9 eV, 2.0 at 7.6 eV, 2.7 at 8.4 eV and 3.2 at 9.9 eV."]}, "run_times": {"this_property": ["HSE06 single point with band energies (11 atoms, 18 k-points, bands at 5 k-points): 21 s on 16 vCPUs (Intel Xeon).", "r²SCAN+rVV10 single point with independent-particle optics (11 atoms, 45 k-points, 121 bands, k·p interpolation between the k-points): 72 s on 4 vCPUs (Intel Xeon).", "r²SCAN+rVV10 single point with independent-particle optics (11 atoms, 45 k-points, 1 k-point for the optics, 43 empty bands): 73 s on 4 vCPUs (Intel Xeon).", "Together these used 15 vCPU-minutes."]}}